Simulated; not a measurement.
{"material": "amorphous Ga₂Zr₂O₇ on InGaAs₂", "family": "amorphous insulators on silicon, germanium and other cubic channels", "design": {"channel": "InGaAs2", "host": "Ga", "guest": "Zr", "share": 0.5, "nitrogen": 0}, "what": "band alignment of amorphous Ga₂Zr₂O₇ and InGaAs₂(001), as the mean of 10 stacks", "method": "A stack is periodic, with two abrupt interfaces on InGaAs₂(001), and has no native oxide, interlayer, hydrogen or fixed charge. Both of the channel's faces end in Ga and In. The insulator has just enough extra anions to take the electrons of the faces' cut bonds. The channel is an unstrained, ordered cell of eight atoms, and not a random alloy. The insulator was melted and quenched between the faces by the learned potential PET-MAD, with every mass set to 25 u, under restraints that keep the channel whole, its back bonds free of anions, the anions apart and the film unpolarised. Then r²SCAN relaxed it for up to about eight steps at one k-point, with the channel's inner planes held, and lined up the two sides by the potentials at their atoms. The insulator's edges are medians over 6 cells of the glass alone, which PET-MAD quenched and r²SCAN relaxed. They are from PBE0 with 1/ε∞ of exact exchange, in one snapshot of PET-MAD's zero-point and 300 K vibrations. The channel's edges are HSE06's at r²SCAN's lattice, with the valence edge raised as spin–orbit coupling raises r²SCAN's. The code is our DFT code, but for the channel's lattice and spin–orbit shift and the glass's ε∞, which are VASP's. The optical permittivity is from r²SCAN in VASP.", "check_against_measurements": {"summary": "This method failed its check, against internal photoemission from one group on 12 channels and photoemission from seven groups on silicon. Between channels, a change in the insulator's conduction edge over the channel's valence edge was 0.68 eV off (root mean square), where 0.5 was allowed and predicting no change gives 0.70. A change of insulator was 0.69 eV off for electrons, against 0.64, and 0.87 for holes, against 0.92. Without silica, both were about twice as far off as predicting no change. Against internal photoemission, the conduction edges of insulators other than silica lay 0.5 eV too low on silicon, on average, and 0.5 eV too high on germanium. Barriers for holes were 0.7 eV too high on average, and Al₂O₃'s and HfO₂'s on silicon 0.9 to 2.3 eV too high. Nine of the alloy channels weren't compared, SiGe among them. The channel's gap, which the barrier for electrons subtracts, is unchecked, as are the density, the permittivity and the bonds.", "properties": {}}, "caveats": ["The potential feels no long-range field, and it sets where the ions near the interface end up, and so the interface's dipole. Melting eight pairs again in r²SCAN moved their mean barriers by up to 0.7 eV, and the standard errors leave that out.", "A stack has a gap if r²SCAN gives it over 0.3 eV at its one k-point. The others are averaged in, and the mean is unsound if they are the majority.", "By our own rule, a cell is partly crystallised if its cations' strongest Bragg peak is over half a perfect crystal's. Glassy ones have 0.15 to 0.4 of it, and some lie between.", "The hybrid's gaps of these glasses can miss those of real films by about 2 eV either way. Silica's is 9.9 eV against a measured 8.9 (Afanas'ev and Stesmans, 2000)."], "percent_of_stacks_with_a_gap": 100.0, "channel_gap_ev": 0.52, "values": {"electron_barrier_ev": 2.18, "hole_barrier_ev": 2.948, "insulator_gap_ev": 5.648, "density_g_cm3": 4.96, "optical_permittivity": 3.834}, "standard_errors_of_sampling": {"electron_barrier_ev": 0.078, "hole_barrier_ev": 0.059, "insulator_gap_ev": 0.069, "density_g_cm3": 0.08, "optical_permittivity": 0.079}, "standard_deviation_between_stacks_ev": 0.162, "with_the_glass_edges_from": {"r2scan": {"electron_barrier_ev": 1.584, "hole_barrier_ev": 1.892}, "hse06": {"electron_barrier_ev": 1.932, "hole_barrier_ev": 2.646}, "dielectric_dependent_pbe0_at_rest": {"electron_barrier_ev": 2.307, "hole_barrier_ev": 3.091}}, "partly_crystallised_but_counted_with_the_rest": {"stacks": "0 of 10", "cells_of_the_glass": "0 of 6"}, "definitions": "The barrier for holes is the channel's valence edge less the insulator's, and that for electrons is the insulator's conduction edge less the channel's. By our own rule, the glass's valence edge passes over one filled level for every 20 anions, which in oxides usually puts it 0.2 to 0.7 eV under the highest, and with nitrogen can put it further. Its conduction edge passes over up to as many empty levels that are spread over fewer than ten atoms.", "run_times": ["r²SCAN and HSE06 on the channel's crystal in our DFT code (8 atoms): 279 s on 16 vCPUs (AMD EPYC).", "melt, quench and vibrations of the glass with PET-MAD, 6 runs (110 atoms): 1,661 to 1,994 s each on 4 vCPUs (AMD EPYC).", "r²SCAN relaxation of the glass in our DFT code, 6 runs (110 atoms): 145 to 671 s each on 16 vCPUs (AMD EPYC, Intel Xeon).", "levels of the glass in our DFT code, once with HSE06 and twice with dielectric-dependent PBE0, 6 runs (110 atoms): 253 to 833 s each on 16 vCPUs (AMD EPYC, Intel Xeon).", "melt and quench of the insulator on the channel with PET-MAD, 10 runs (254 atoms): 651 to 1,298 s each on 16 vCPUs (AMD EPYC, Intel Xeon).", "r²SCAN relaxation of the stack in our DFT code, 10 runs (254 atoms): 235 to 556 s each on 16 vCPUs (AMD EPYC, Intel Xeon)."]}